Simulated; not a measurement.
{"formula": "Ba2MnTe2F2", "space_group": "P-4m2", "property": "refractive index and optical absorption", "method": {"name": "r²SCAN+rVV10 by independent particles, moved to HSE06's gap, without excitons, local fields, phonons or spin–orbit coupling", "program": "dft", "known_error": "We have no test on magnets, and in our tests on 54 other crystals with direct gaps over 1.2 eV, it missed the refractive index measured below the gap by 3% on average."}, "notes": ["In a magnet one shift for all transitions is crude, and those within an ion's own shell, which colour many such crystals, are missing. If p, d or f levels of Te form a band edge, spin–orbit coupling mixes them, which can brighten a weak or forbidden transition, though not one that parity forbids, and can shrink the spread between polarisations.", "The onsets share the error of HSE06's gap. We have no test on such magnets, and in our tests on 44 magnetic insulators of 3d metals HSE06 missed the measured gap by 0.7 eV on average.", "The remaining notes are on the crystal's structure and ground state.", "Without a U, the gap in r²SCAN+rVV10 of a compound with moments on an open d shell can be several times too narrow.", "r²SCAN+rVV10 can choose the wrong magnetic order, or give one to a crystal that really has none."], "caution": "Some of these results are doubtful; see the notes after them.", "values": {"refractive_index_at_long_wavelengths": 2.25, "electronic_permittivity": 5.05, "refractive_index_at_589_nm": 2.4, "refractive_index_at_589_nm_by_polarisation": {"across c": 2.46, "along c": 2.29}, "birefringence_at_long_wavelengths": 0.11, "birefringence_at_589_nm": 0.169, "abbe_number": 9.3, "onset_of_direct_absorption_at_1_per_μm_eV": 2.99, "onset_above_band_gap_eV": 0.29, "onset_of_direct_absorption_at_10_per_μm_eV": 3.37, "direct_absorption_at_589_nm_per_μm": 0, "efficiency_of_an_ideal_solar_cell_0.5_μm_thick_by_direct_absorption_percent": 5.2}, "structure": {"cell": {"a": 4.446, "c": 9.55}, "sites": [["Ba", "2g", 0, 0.5, 0.3496], ["Mn", "1a", 0, 0, 0], ["Te", "2g", 0, 0.5, 0.8341], ["F", "1c", 0.5, 0.5, 0.5], ["F", "1d", 0, 0, 0.5]], "relaxed_in": "r²SCAN+rVV10", "starting_structure": "a calculated one from the Open Quantum Materials Database"}, "ground_state": {"method": "r²SCAN+rVV10", "program": "dft", "energy_above_hull_meV_per_atom": 0, "magnetic_order": "antiferromagnetic"}, "notes_on_the_results": {"notes": ["Every transition is moved up by 0.70 eV, which makes the least direct gap 2.79 eV, as in HSE06. The band gap in HSE06 is 2.70 eV, and without phonons nothing is absorbed between the two.", "The transition across r²SCAN+rVV10's least direct gap is weak: its Kane energy 2|p|²/m is 0.16 eV, as a mean over polarisations (0.24 across c and 0.00 along c). That is summed over the 2 transitions within about 0.03 eV of the lowest. The first transition at that point whose mean Kane energy is 1 eV or more lies 0.91 eV higher.", "Some polarisation reaches 1 per μm at 2.89 eV, and at 3.35 eV all of them do, a spread of 0.47 eV. By axis, it is first reached at 2.89 eV across c and 3.35 eV along c.", "Up to 10 eV, the mean ε₂, smoothed, has peaks of 5.8 at 3.7 eV and 7.6 at 6.1 eV.", "Sunlight (AM1.5G) offers 4.0 mA/cm² above the band gap of 2.70 eV, of which a film 500 nm thick on a mirror, with no reflection at its front, absorbs 2.4 by direct transitions. With only the radiative loss of a perfect absorber with that gap, a film's efficiency would be 5.2%.", "Spin–orbit coupling, which is left out, narrows the band gap by an estimated 0.05 eV, and may move the onsets by as much. The Abbe number would be lower, with the edge so near to blue light."]}, "run_times": {"this_property": ["HSE06 single point with band energies (14 atoms, 32 k-points, bands at 2 k-points, spin-polarised): 67 s on 16 vCPUs (AMD EPYC).", "r²SCAN+rVV10 single point with independent-particle optics, 2 runs (14 atoms, 100 k-points, spin-polarised): 47 s (1 k-point for the optics, 56 empty bands) and 7.7 min (98 empty bands) on 16 vCPUs (AMD EPYC).", "Together these used 2.6 vCPU-hours."]}}